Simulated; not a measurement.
{"formula": "AgNiFeF6", "space_group": "P-31c", "property": "magnetic ground state among collinear orders", "method": {"name": "r²SCAN+U (U = 2.4 eV on Ni and 2.5 eV on Fe)", "program": "dft", "known_error": "On oxides and halides with a U in our tests, it told rightly whether a magnet has a net moment or is an antiferromagnet in 158 of 184, missed measured ordered moments by 0.3 μB on average, and gave an order to 10 of 11 that really have none. Its competing phases and elements may have used one too. Put on one zero, their energies agreed within 0.13 meV per atom in nine of ten, but about one magnetic run in fifty ended in another state."}, "notes": ["The moments are spins alone, and a site's is that within a sphere whose radius is about 0.4 of its atom's shortest bond.", "In our tests on five chlorides and bromides, the gap in r²SCAN with a U was up to 1.5 eV too narrow. We have tested no fluoride, whose gap may be several eV too narrow."], "caution": "Some of these results are doubtful; see the notes after them.", "values": {"magnetic_order": "antiferromagnetic", "kind_of_order_is_decided_in_this_method": false, "net_moment_μB_per_formula_unit": 0.0, "site_moments_μB": {"Ni": [1.74, -1.74], "Fe": [4.08, -4.08], "F": [0.06, -0.06]}, "list_of_orders": [{"order": "the ground state's order (spins opposed in all of the Fe–Ni pairs at 3.04 Å and none at 5.13 Å)", "energy_meV_per_magnetic_atom": -2.8}, {"order": "spins opposed in all of the Fe–Ni pairs at 3.04 Å and half at 5.13 Å", "energy_meV_per_magnetic_atom": -2.6}, {"order": "Fe opposed to Ni (spins opposed in all of the Fe–Ni pairs at 3.04 Å and all at 5.13 Å)", "energy_meV_per_magnetic_atom": -2.4}, {"order": "spins opposed in 2/3 of the Fe–Ni pairs at 3.04 Å and none at 5.13 Å", "energy_meV_per_magnetic_atom": -2.1}, {"order": "parallel spins", "energy_meV_per_magnetic_atom": 0}]}, "structure": {"cell": {"a": 5.275, "c": 10.195}, "sites": [["Ag", "2b", 0, 0, 0], ["Ni", "2c", "1/3", "2/3", 0.25], ["Fe", "2d", "2/3", "1/3", 0.25], ["F", "12i", 0.0086, 0.3745, 0.6457]], "relaxed_in": "r²SCAN+U (U = 2.4 eV on Ni and 2.5 eV on Fe)", "starting_structure": "a calculated one from the Alexandria database"}, "ground_state": {"method": "r²SCAN+U", "program": "dft", "energy_above_hull_meV_per_atom": 34}, "notes_on_the_results": {"notes": ["By their coarse meshes of k-points, the list's energies can be several meV off.", "The magnetic order is undecided, since the lowest states are too close to rank with confidence. One of them has a net moment of 3.0 μB per formula unit, and the values are for another. Spins are opposed in all of the Fe–Ni pairs at 3.05 Å. The spins form alternating (100) layers, 1.5 to 3.0 Å apart.", "This is the lowest state found from 15 collinear starts. The list's distances and energies, per Ni or Fe atom, are from rougher runs with fewer k-points, on the structure relaxed from parallel spins. With the two compared states relaxed and with the full k-points, this state lies 3.2 meV per Ni or Fe atom below parallel spins. The list leaves out further states, from −2.1 up."]}}